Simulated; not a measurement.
{"material": "amorphous Hf₀.₅Si₀.₅O₁.₇₁N₀.₁₉ on 4H-SiC", "family": "amorphous insulators on GaN and silicon carbide", "design": {"channel": "4H-SiC", "host": "Hf", "guest": "Si", "share": 0.5, "nitrogen": 0.1}, "what": "band alignment of amorphous Hf₀.₅Si₀.₅O₁.₇₁N₀.₁₉ on 4H-SiC(0001)", "method": "The line-up is the mean of 10 stacks in r²SCAN, and the insulator's edges are the median of 6 vibrating cells in dielectric-dependent PBE0. All were quenched with the learned potential PET-MAD. The channel's edges are HSE06's, with spin–orbit coupling. The code is our DFT code, but for the channel's lattice and spin–orbit shift and the permittivity, which are VASP's. The interfaces are abrupt, with no interlayer. A stack has a gap if r²SCAN gives it over 0.3 eV at its one k-point. The others are averaged in, and the barriers are unsound if they are the majority. The optical permittivity is from r²SCAN in VASP.", "check_against_measurements": {"summary": "Barriers for holes were compared with 18 photoemission values from three groups, mostly of simple oxides on GaN. A change of insulator within one group's values was 0.63 eV off, against 1.03 eV for predicting no change, but among the metal oxides alone it was hardly better than predicting no change. Barriers for electrons failed the same check (1.6 eV off, no better than no change), and oxynitrides, the interface's own dipole and the other properties are unchecked.", "properties": {"barrier for holes": {"bar": "missed, with an error in a change of 0.63 eV, where 0.5 was allowed and predicting no change gives 1.03", "least_change_taken_as_resolved": "0.65 eV"}}, "failed": {"barrier for electrons": "an error in a change of 1.63 eV, against a bar of 0.50 and 1.60 for predicting no change"}}, "known_limit": "Against 12 measured cases on GaN and SiC, ten of this method's conduction edges were within about 0.8 eV, as often high as low. MgO's was about 3 eV too low, and that of an oxide of Al and Ti 1.5 eV too high. So a change in the barrier for electrons between insulators was no better than predicting none.", "caveats": ["By our own rule, a cell is partly crystallised if its cations' strongest Bragg peak is over half a perfect crystal's. Glassy ones have 0.15 to 0.4 of it, and some lie between.", "The hybrid's gaps of these glasses can miss those of real films by about 2 eV either way. Silica's is 9.9 eV against a measured 8.9 (Afanas'ev and Stesmans, 2000), and MgO's barriers on GaN are 2.3 eV for holes and 0.1 for electrons, against a measured 1.2 and 2.8 (Supardan and colleagues, 2019)."], "against_photoemission": "This very pair wasn't compared. In the check's Al₂Hf₂O₇ on 4H-SiC, the insulator's conduction edge over the channel's valence edge is 0.24 eV below one group's measured value, and the barrier for holes is 1.01 eV above one group's measured value. In the check's HfO₂ on 4H-SiC, the insulator's conduction edge over the channel's valence edge is 0.23 eV above one group's measured value, and the barrier for holes is 0.57 eV above one group's measured value. In the check's SiO₂ on 4H-SiC, the insulator's conduction edge over the channel's valence edge is 0.13 eV above one group's measured value, and the barrier for holes is 0.88 eV above one group's measured value. Nitrogen moves the valence edge, and this design may miss by another amount.", "percent_of_stacks_with_a_gap": 100.0, "channel_gap_ev": 3.137, "values": {"electron_barrier_ev": 1.293, "hole_barrier_ev": 1.919, "insulator_gap_ev": 6.349, "density_g_cm3": 5.445, "optical_permittivity": 3.186}, "standard_errors_of_sampling": {"electron_barrier_ev": 0.213, "hole_barrier_ev": 0.203, "insulator_gap_ev": 0.17, "density_g_cm3": 0.073, "optical_permittivity": 0.027}, "partly_crystallised_but_counted_with_the_rest": {"stacks": "0 of 10", "cells_of_the_glass": "0 of 6"}, "definitions": "The barrier for holes is the channel's valence edge less the insulator's, and that for electrons is the insulator's conduction edge less the channel's. By our own rule, the glass's valence edge passes over one filled level for every 20 anions, which in oxides usually puts it 0.2 to 0.7 eV under the highest, and with nitrogen can put it further. Its conduction edge passes over up to as many empty levels that are spread over fewer than ten atoms.", "run_times": ["r²SCAN and HSE06 on the channel's crystal in our DFT code (8 atoms): 8 s on 16 vCPUs (Intel Xeon).", "melt, quench and vibrations of the glass with PET-MAD, 6 runs (110 atoms): 925 to 1,493 s each on 4 vCPUs (Intel Xeon).", "r²SCAN relaxation of the glass in our DFT code, 6 runs (110 atoms): 160 to 501 s each on 16 vCPUs (AMD EPYC).", "levels of the glass in our DFT code, once with HSE06 and twice with dielectric-dependent PBE0, 6 runs (110 atoms): 530 to 707 s each on 16 vCPUs (AMD EPYC, Intel Xeon).", "melt and quench of the insulator on the channel with PET-MAD, 10 runs (284 atoms): 623 to 2,651 s each on 16 vCPUs (AMD EPYC, Intel Xeon).", "r²SCAN relaxation of the stack in our DFT code, 10 runs (380 atoms): 234 to 429 s each on 16 vCPUs (AMD EPYC, Intel Xeon)."]}